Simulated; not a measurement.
{"formula": "Ba3Ru2O7", "space_group": "Cmmm", "property": "Bader charges", "method": {"name": "r²SCAN+rVV10, with Bader's analysis of the density", "program": "our DFT code", "known_error": "In our tests on over 100 crystals, our DFT code's and VASP's mean charges of an element differed by 0.01 e in the median, and by about 0.3 e at most, in perchlorates, where our DFT code's match a calculation with all the electrons."}, "notes": ["Sites are numbered by element in the order of the structure's list, and are given only where an element's atoms differ by 0.05 e or more.", "A Bader charge is not an oxidation state: in a salt it's usually smaller, and in an alloy it also counts how the atoms share the space.", "Our own script averages the atoms' charges, and gives any maximum of the density on a bond between two like atoms of a non-metal or metalloid to those atoms.", "Electrons between the atoms, as in an electride, count as an atom's unless the density has a maximum there.", "The remaining notes are on the crystal's structure and ground state.", "Without a U, r²SCAN+rVV10 can turn an insulating oxide or halide with moments into a metal.", "r²SCAN+rVV10 can give a metal moments that are too large, or that the real one lacks, and can choose the wrong order."], "caution": "The crystal's structure or ground state is in some doubt; see the notes after the results.", "structure": {"cell": {"a": 4.038, "b": 21.51, "c": 3.958}, "sites": [["Ba", "2a", 0, 0, 0], ["Ba", "4i", 0, 0.1803, 0], ["Ru", "4j", 0, 0.4059, 0.5], ["O", "2c", 0.5, 0, 0.5], ["O", "4i", 0, 0.4054, 0], ["O", "4j", 0, 0.094, 0.5], ["O", "4j", 0, 0.314, 0.5]], "relaxed_in": "r²SCAN+rVV10", "starting_structure": "a calculated one from the Alexandria database"}, "values": {"mean_charges_e": {"Ba": 1.55, "Ru": 1.8, "O": -1.18}, "charges_of_unlike_sites_e": {"O1": -1.16, "O2": -1.16, "O3": -1.17, "O4": -1.22}, "mean_basin_volumes_Å3": {"Ba": 22.0, "Ru": 10.3, "O": 12.2}}, "ground_state": {"method": "r²SCAN+rVV10", "program": "our DFT code", "energy_above_hull_meV_per_atom": 65, "magnetic_order": "ferromagnetic", "kind_of_order_is_decided_in_this_method": false}, "notes_on_the_results": {"notes": ["The remaining notes are on the crystal's structure and ground state.", "Another structure of this formula, one built by analogy with a form of Sr₃Ru₂O₇, in space group I4/mmm, lies 62 meV per atom below the crystal.", "The magnetic order is undecided, since the lowest states are too close to rank with confidence.", "The ground state leaves out spin–orbit coupling, which is strong on Ru, and can change or remove the moments, and with them the order and any gap."]}, "run_times": {"this_property": ["Our DFT code, r²SCAN+rVV10 single point with Bader charges (12 atoms, 528 k-points, spin-polarised): 39 s on 16 vCPUs (AMD EPYC)."]}}